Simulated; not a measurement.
{"formula": "Cd2ZnTe2Se", "space_group": "Cmc2_1", "property": "point defect", "of": {"defect": "Te on Se's site"}, "method": {"name": "HSE06 supercell at one k-point, with the atoms held where r²SCAN+rVV10 left them after a search in PBEsol, and corrected for its size", "program": "VASP 6.6.1, with our DFT code for the band gap and the permittivities, and pydefect 0.10.1 for the correction", "known_error": "This sort of defect wasn't checked systematically, but donors' levels deeper than 0.1 eV were 0.3 eV from measured ones on average, and anion vacancies' 0.5 eV."}, "notes": ["Charges from +2 to −2 were calculated, in a supercell of 48 atoms whose images lie 10.4 Å apart. There, at one mean-value k-point, away from Γ, VASP relaxed 13 defect structures with PBEsol, and then, with r²SCAN+rVV10, the best at each charge that the defect held. A relaxation stops, often at its first step in the second functional, once it is predicted to gain under 4 meV more in the first or 8 meV in the second, and that gain is counted. One that runs out of steps may have up to 50 meV left. The size correction (after Kumagai and Oba) uses a static permittivity of 10.0 to 10.5 by axis.", "An electron that might trap itself beside it wasn't sought. Only the nearest neighbours are listed, so longer bonds may be left out.", "The remaining notes are on the crystal's structure and ground state.", "The gap in r²SCAN+rVV10 is typically 20 to 30% too narrow, by our tests.", "With spin–orbit coupling a gap in r²SCAN+rVV10 is usually too narrow, so it needn't be nearer the real one than the gap without."], "values": {"host_band_gap_eV": 1.75, "stable_charges": [0], "transition_levels": []}, "structure": {"cell": {"a": 13.283, "b": 7.594, "c": 7.158}, "sites": [["Cd", "8b", 0.1564, 0.1779, 0], ["Zn", "4a", 0, 0.3558, 0.4768], ["Te", "8b", 0.1562, 0.1794, 0.6063], ["Se", "4a", 0, 0.3562, 0.1321]], "relaxed_in": "r²SCAN+rVV10", "starting_structure": "a calculated one from the Alexandria database"}, "ground_state": {"method": "r²SCAN+rVV10", "program": "our DFT code", "energy_above_hull_meV_per_atom": 30, "magnetic_order": "none"}, "notes_on_the_results": {"notes": ["VASP then ran HSE06 on one of the defect's structures and on the perfect cell, with the atoms held. Those are the states that were stable in r²SCAN or might become so, and the hybrid hasn't tested any other charge. The valence-band top is the perfect cell's highest level, moved by r²SCAN's step from its k-point to the true top, and the gap of 1.7 eV is HSE06's by our DFT code. These values leave out spin–orbit coupling, which narrows the ground state's gap by 0.20 eV.", "The defect is neutral at every Fermi level, with no level found in the gap. No positive state was found to be stable in the gap. No negative state was found to be stable in the gap.", "Counting from the valence-band top, the study from r²SCAN+rVV10's energies, in the same gap, has no level in the gap.", "At a charge of 0, it has 2 Zn at 2.60 Å and 2 Cd at 2.78 Å, where Se had 2 Zn at 2.46 Å and 2 Cd at 2.65 Å."]}, "run_times": {"this_property": ["Our DFT code, r²SCAN single point, 2 runs (12 atoms): 11 s (36 k-points) and 20 s (120 k-points) on 4 vCPUs (AMD EPYC 9R45).", "Our DFT code, r²SCAN single point with band energies, 3 runs (12 atoms): from 31 s (64 k-points, bands at 4 k-points) to 43 s (36 k-points, bands at 51 k-points) on 4 vCPUs (Intel Xeon), summing to 1.9 min.", "Our DFT code, HSE06 single point (12 atoms, 48 k-points): 3.2 min on 16 vCPUs (AMD EPYC).", "Our DFT code, r²SCAN DFPT Γ-point phonons, permittivity and Born charges with their ground state (12 atoms, 72 k-points, 6×6×6 k-mesh for the density and further k-points of its own for the field's response): 3.8 min on 16 vCPUs (Intel Xeon).", "pydefect, finite-size charge corrections, 11 runs: 2 s each on 4 vCPUs (Intel Xeon), summing to 22 s.", "Its runs, timed or not, include those on the perfect crystal, and the semilocal search for the defect's structures."]}}